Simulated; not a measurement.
{"formula": "Sr2MgWO6", "space_group": "Fm-3m", "property": "quasiparticle band gap", "method": {"name": "G₀W₀ from r²SCAN, without phonons or spin–orbit coupling, but for the values that name the coupling", "program": "dft", "known_error": "In our tests on 47 oxides of early transition metals, G₀W₀ from r²SCAN was nearly always too wide: by 0.3 eV on average against ten band gaps, and by 1.2 against 37 edges of absorption. With Ti, V or Cr that is probably partly because our basis is incomplete."}, "notes": ["For the gap with spin–orbit coupling, each band edge is moved as the coupling moves it in r²SCAN.", "Excitons absorb light below this gap: by some tens of meV in a covalent semiconductor, by up to several tenths of an eV in an oxide, and by 1 to 4 eV where molecular ions or separate groups, such as NO₂⁻ or VO₄³⁻, hold them.", "The DFT code gives the quasiparticle levels, and our own scripts extrapolate them in plane waves and k-points and interpolate them onto a denser mesh of k-points.", "The remaining notes are on the crystal's structure and ground state.", "A real form can lie above another if it is made at high pressure or temperature. DFT can also misrank two forms, as r²SCAN puts rutile above anatase, and hcp Co above bcc."], "caution": "The crystal's structure or ground state is in some doubt; see the notes after the results.", "structure": {"cell": {"a": 7.911}, "sites": [["Sr", "8c", 0.25, 0.25, 0.25], ["Mg", "4a", 0, 0, 0], ["W", "4b", 0.5, 0.5, 0.5], ["O", "24e", 0.2581, 0, 0]], "relaxed_in": "r²SCAN", "starting_structure": "a calculated one from the Materials Project"}, "values": {"band_gap_eV": 4.91, "gap_type": "indirect", "valence_top_at": "Γ", "conduction_bottom_at": "X", "least_direct_gap_eV": 4.99, "least_direct_gap_at": "X", "numerical_error_eV": 0.06, "quasiparticle_weight_at_valence_top": 0.76, "quasiparticle_weight_at_conduction_bottom": 0.81, "gap_between_the_same_states_in_r²SCAN_eV": 3.31, "gap_between_the_same_states_with_bare_exchange_eV": 13.4, "band_gap_with_spin_orbit_eV": 4.88, "gap_type_with_spin_orbit": "indirect, but nearly direct", "least_direct_gap_with_spin_orbit_eV": 4.9}, "measured": ["Measured on Sr2MgWO6 (I4/m): band gap 3.6 eV (powder, diffuse reflectance).", "Measured on Sr2MgWO6 (I4/m): optical gap 3.6 eV (onset of absorption, approximate).", "Measured on Sr2MgWO6 (I4/m): optical gap 3.6 eV (at room temperature, from the onset of optical absorption)."], "ground_state": {"method": "r²SCAN", "program": "dft", "energy_above_hull_meV_per_atom": 6, "band_gap_eV": 3.31, "band_gap_with_spin_orbit_eV": 3.29, "magnetic_order": "none"}, "notes_on_the_results": {"notes": ["On 64 k-points, with the screening and the empty bands cut off at 100 eV, G₀W₀'s gap is an unconverged 4.70 eV. Extrapolating the mesh, from 16 and 64 points, changes that by 0.00 eV. Extrapolating the basis, by runs with harder PAW files and cutoffs of up to 400 eV on a coarser mesh, and by a remainder that is fitted to higher cutoffs in small cells, changes it by +0.21 eV. The numerical error is about ±0.06 eV, mostly from the basis.", "The remaining notes are on the crystal's structure and ground state.", "The crystal lies 6 meV per atom above another structure of this formula, one from the Materials Project in space group I4/m."]}, "run_times": {"this_property": ["G₀W₀@r²SCAN quasiparticle energies with their ground state, 5 runs (10 atoms): from 5 s (4 k-points, 321 bands, 100 eV screening cutoff) to 28 s (4 k-points, 1,226 bands, 260 eV screening cutoff) on 4 vCPUs (AMD EPYC), summing to 72 s.", "G₀W₀@r²SCAN quasiparticle energies with their ground state (10 atoms, 4 k-points, 2,296 bands, 400 eV screening cutoff): 22 s on 16 vCPUs (AMD EPYC).", "r²SCAN single point with band energies (10 atoms, 4×4×4 k-mesh, bands at 3 k-points): 5 s on 4 vCPUs (AMD EPYC).", "r²SCAN+SOC single point with band energies (10 atoms, 4×4×4 k-mesh, with a search for the band edges over many further k-points): 6 s on 16 vCPUs (AMD EPYC).", "Together these used 13 vCPU-minutes."]}}